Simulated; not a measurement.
{"formula": "Y3Ta2N6", "space_group": "I4/mmm", "property": "Raman spectrum", "method": {"name": "harmonic modes at Γ, from force constants by perturbation theory in r²SCAN", "program": "The DFT code, with our own scripts for the modes and their symmetries", "known_error": "In our tests on 8 metals, half of 23 measured Raman lines were met within 2.1%, but three were 13 to 15% off."}, "notes": ["Only a few kinds of bond are examined in naming a mode's motion, so it may also stretch others.", "The lines' areas aren't calculated.", "The k-points can move a metal's low modes far: in our tests a denser mesh raised one by half in one metal, and made a large imaginary one real in another.", "Wavevectors q are in the reciprocal axes of the conventional cell.", "The values leave out spin–orbit coupling."], "caution": "Some of these results are doubtful; see the notes after them.", "values": {"lines_allowed_by_symmetry": 10, "strongest_line_cm-1": null, "strongest_line_percent_of_area": null, "strongest_line_efficiency_1e-9_per_cm_per_sr": null, "total_efficiency_1e-9_per_cm_per_sr": null, "lines": [{"frequency_cm-1": 29, "symmetry": "Eg", "kinetic_energy_and_motion": "Y 84%"}, {"frequency_cm-1": 105, "symmetry": "Eg", "kinetic_energy_and_motion": "Ta 74%, N 25%"}, {"frequency_cm-1": 130, "symmetry": "A1g", "kinetic_energy_and_motion": "Ta 86%"}, {"frequency_cm-1": 220, "symmetry": "A1g", "kinetic_energy_and_motion": "Y 89%"}, {"frequency_cm-1": 292, "symmetry": "Eg", "kinetic_energy_and_motion": "N 75%"}, {"frequency_cm-1": 316, "symmetry": "Eg", "kinetic_energy_and_motion": "N 93%"}, {"frequency_cm-1": 349, "symmetry": "B1g", "kinetic_energy_and_motion": "N 100%"}, {"frequency_cm-1": 441, "symmetry": "A1g", "kinetic_energy_and_motion": "N 95%"}, {"frequency_cm-1": 705, "symmetry": "Eg", "kinetic_energy_and_motion": "N 98%; stretches Ta–N"}, {"frequency_cm-1": 823, "symmetry": "A1g", "kinetic_energy_and_motion": "N 98%; stretches Ta–N"}], "optical_modes_by_where_symmetry_allows_them": {"Raman": "4A1g + B1g + 5Eg", "infrared": "4A2u + 5Eu", "neither Raman nor infrared": "B2u"}}, "structure": {"cell": {"a": 3.992, "c": 18.95}, "sites": [["Y", "2a", 0, 0, 0], ["Y", "4e", 0, 0, 0.1793], ["Ta", "4e", 0, 0, 0.399], ["N", "4e", 0, 0, 0.2972], ["N", "8g", 0, 0.5, 0.0834]], "relaxed_in": "r²SCAN", "starting_structure": "a guess, made by putting other elements into another crystal's structure, and relaxing or resizing it with learned potentials"}, "ground_state": {"method": "r²SCAN", "program": "dft", "energy_above_hull_meV_per_atom": 115, "magnetic_order": "none"}, "notes_on_the_results": {"notes": ["In r²SCAN the crystal has no gap, so any laser would be in resonance.", "Its harmonic spectrum, by frozen waves, has a mode of 161i cm⁻¹ at q = (1/2, 1/2, 0), so the crystal may distort at 0 K, and all of this is for the undistorted structure."]}, "run_times": {"this_property": ["r²SCAN DFPT Γ-point phonons with their ground state (11 atoms, 675 k-points): 25 min on 16 vCPUs (Intel Xeon)."]}}